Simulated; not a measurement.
{"formula": "Na6Br5Cl", "space_group": "C2/m", "property": "effective masses", "method": {"name": "r²SCAN+rVV10 without spin–orbit coupling or phonons, as the bare bands' conductivity masses, averaged over each edge's carriers at 300 K", "program": "The DFT code and BoltzTraP2 26.3.1", "known_error": "In our tests against HSE06 with spin–orbit coupling, r²SCAN's mean masses were 8% off for the electrons of 12 semiconductors and 13% off for the holes of nine, which were mostly too light."}, "notes": ["A carrier's mass is the harmonic mean over directions.", "The distance to the next band is the least at one k-point, among the states within 0.1 eV of the edge.", "The remaining notes are on the crystal's structure and ground state.", "The gap of a halide in r²SCAN+rVV10 is typically 25 to 35% too narrow, by our tests."], "values": {"electron_mass_mₑ": 0.34, "electron_density_of_states_mass_mₑ": 0.34, "effective_density_of_conduction_states_at_300_K_per_cm3": 4.9e+18, "conduction_bottom_at": "Γ", "distance_to_the_next_conduction_band_eV": 1.75, "hole_mass_mₑ": 2.7, "hole_masses_by_direction_mₑ": {"at 8° from a": 2.1, "along b": 2.6, "at 8° from the normal to the ab plane": 4.2}, "hole_density_of_states_mass_mₑ": 5.2, "effective_density_of_valence_states_at_300_K_per_cm3": 2.9e+20, "valence_top_at": "Γ", "distance_to_the_next_valence_band_eV": 0.0}, "structure": {"cell": {"a": 7.16, "b": 12.399, "c": 7.158, "beta": 109.49}, "sites": [["Na", "4i", 0.2578, 0, 0.7448], ["Na", "8j", 0.2438, 0.338, 0.7455], ["Br", "2a", 0, 0, 0], ["Br", "4g", 0, 0.3324, 0], ["Br", "4h", 0, 0.1667, 0.5], ["Cl", "2d", 0, 0.5, 0.5]], "relaxed_in": "r²SCAN+rVV10", "starting_structure": "a calculated one from the Alexandria database"}, "ground_state": {"method": "r²SCAN+rVV10", "program": "dft", "energy_above_hull_meV_per_atom": 4, "magnetic_order": "none"}, "run_times": {"this_property": ["r²SCAN+rVV10 single point with band energies, 6 runs (12 atoms, 36 k-points): from 4 s (bands at 65 k-points) to 25 s (bands at 320 k-points) on 16 vCPUs, summing to 92 s.", "BoltzTraP2, band interpolation and Boltzmann transport (12 atoms, 7 bands, 644 irreducible k-points): 40 s on 4 vCPUs (AMD EPYC).", "Together these used 27 vCPU-minutes."]}}